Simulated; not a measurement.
{"formula": "V4ZnAl", "space_group": "P4/mmm", "property": "optical response and colour of a metal", "method": {"name": "r²SCAN", "program": "dft", "known_error": "In our tests on 21 metals, its reflectance near 633 nm missed the measured one by 4 percentage points in the median, but by 19 to 28 in copper, TiN and AuAl₂, and in an earlier test by 38 in VN."}, "notes": ["The spectrum is that of independent particles, without local fields or spin–orbit coupling. The free electrons' damping isn't calculated, but taken as 0.1 eV. The transitions between bands are smeared by 0.1 eV, and their lifetimes, which would smooth peaks and dips, are left out.", "A reflectance is a flat surface's at normal incidence, and the colour is that of its mirror reflection in daylight. They and ε are means over polarisations. The film is free-standing and has that mean ε, and the sunlight is AM1.5G. The sphere is far smaller than the wavelength, and a value for a range is a mean over photon energy.", "These are the figures of the magnetic order that is given, and can change much with that order. The plasma energy and colour can be far off if the moments are false.", "The lowest plasmon is taken as the first energy at which ε₁ rises through zero with an ε₂ under 2, or under 5 if that zero is sharp. The strongest peak of energy loss can lie far higher. Over 8 eV ε₁ often grazes zero, so the plasmon can be many eV wide, and another zero could have counted. Its energy hasn't been tested against measurement.", "The remaining notes are on the crystal's structure and ground state.", "r²SCAN can give a metal moments that are too large, or that the real one lacks, and can choose the wrong order."], "structure": {"cell": {"a": 3.097, "c": 8.744}, "sites": [["V", "2g", 0, 0, 0.3193], ["V", "2h", 0.5, 0.5, 0.1688], ["Zn", "1a", 0, 0, 0], ["Al", "1d", 0.5, 0.5, 0.5]], "relaxed_in": "r²SCAN", "starting_structure": "a calculated one from the Alexandria database"}, "values": {"unscreened_plasma_energy_of_free_electrons_eV": 2.61, "least_unscreened_plasma_energy_over_polarisations_eV": 0.96, "polarisation_of_plasmon_and_onset": "across c", "lowest_plasmon_eV": 17.96, "interband_onset_eV": null, "reflectance_percent": {"450 nm": 57, "550 nm": 55, "633 nm": 57, "650 nm": 57}, "permittivity_at_633_nm": {"ε1": 5.8, "ε2": 28}, "interband_ε2": {"0.5 eV": 38, "0.75 eV": 40, "1 eV": 37, "1.25 eV": 30, "1.5 eV": 30, "2 eV": 27, "3 eV": 20, "5 eV": 7.1}, "colour_CIELAB": {"L*": 79, "a*": 1, "b*": -2, "C*": 2}, "sunlight_absorbed_by_an_opaque_piece_percent": 43, "daylight_through_a_10_nm_film_percent": 16, "width_of_hyperbolic_range_eV": 0.0, "absorption_of_a_small_sphere_in_water_um2_per_um3": {"400 to 700 nm": 10, "700 to 1350 nm": 3.7}, "mean_interband_ε2_from_800_to_2500_nm": 35}, "ground_state": {"method": "r²SCAN", "program": "dft", "energy_above_hull_meV_per_atom": 124, "magnetic_order": "antiferromagnetic"}, "notes_on_the_results": {"notes": ["The free electrons' plasma energy is 2.61 eV (3.1 across c and 1.0 along c). The plasmon is given for light polarised across c, where the crystal conducts best. That polarisation's ε₁ first rises through zero at 0.47 eV, but with an ε₂ of 41 that is too damped to count as a plasmon. The lowest zero that is sharp, or has little loss, is the plasmon at 17.96 eV.", "Up to 8 eV, the mean ε₂ of the transitions between bands has a local peak of 8.2 at 7.2 eV. For light polarised across c, the ε₂ of the transitions between bands is already over 1 at 0.3 eV, the lowest energy that is looked at, so no onset is given. A clear window, in which it stays under 1 just above the plasmon, is looked for only where the plasmon lies under 5 eV.", "The absorption of a small sphere of it in water has no strong, clear peak between 0.5 and 5 eV, but rises to 73 μm² per μm³ by 5 eV. The sphere's plasmon needs ε₁ near −3.5 and a small ε₂.", "From 2.35 eV to 3.11 eV, ε₁ is negative for one polarisation and positive for another, and that is the widest of several such stretches. But to count as hyperbolic it has to be larger in size than ε₂ in both, and no such range is 0.05 eV wide. Within that stretch it comes nearest at 2.72 eV, where ε is −4.4 + 21i across c and 8.8 + 27i along c."]}, "run_times": {"this_property": ["r²SCAN single point with independent-particle optics (12 atoms, 484 k-points, 242-point k-mesh for the optics, 161 bands, k·p interpolation between the k-points, spin-polarised): 67 s on 16 vCPUs (AMD EPYC)."]}}